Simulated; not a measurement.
{"formula": "Ba8SrIn4N", "space_group": "I4/m", "property": "electric field gradients and quadrupole couplings", "method": {"name": "r²SCAN", "program": "dft", "known_error": "These runs use the DFT code's usual PAW data, as the ground state did."}, "notes": ["The gradients are for atoms at rest. Vzz is the tensor's principal value of largest size. A coupling is the size of eQVzz/h, for the isotope's tabulated quadrupole moment Q (Stone, IAEA, INDC(NDS)-0833, 2021). A site's number counts its element's sites in the structure's order.", "Spin–orbit coupling is left out, which can move the gradients at and beside In. In our tests it moved some heavy elements' by next to nothing, and Bi's in Bi₂Se₃ by over half.", "The gradients are those of the magnetic state, whose order, uneven filling of the orbitals or slight distortion can give a site a gradient or an asymmetry that the structure's symmetry forbids. Where it makes a site's atoms differ, the largest is given. An NQR line leaves out the hyperfine field of that order, which would split it."], "caution": "Some of these results are doubtful; see the notes after them.", "values": {"sites": {"Ba1": {"Vzz_1e21_V_per_m2": -5.22, "asymmetry": 0.7, "isotope": "137Ba", "quadrupole_coupling_size_MHz": 29.8, "highest_NQR_line_MHz": 16.1}, "Ba2": {"Vzz_1e21_V_per_m2": -13.9, "asymmetry": 0.6, "isotope": "137Ba", "quadrupole_coupling_size_MHz": 79.3, "highest_NQR_line_MHz": 42.0}, "Sr": {"Vzz_1e21_V_per_m2": -4.82, "asymmetry": 0.0, "isotope": "87Sr", "quadrupole_coupling_size_MHz": 35.6, "highest_NQR_line_MHz": 5.93}, "In": {"Vzz_1e21_V_per_m2": 2.97, "asymmetry": 0.0, "Vzz_axis": "at right angles to c (towards a neighbouring Ba)", "isotope": "115In", "quadrupole_coupling_size_MHz": 55.5, "highest_NQR_line_MHz": 9.25}, "N": {"Vzz_1e21_V_per_m2": 3.19, "asymmetry": 0.0, "isotope": "14N", "quadrupole_coupling_size_MHz": 1.58, "highest_NQR_line_MHz": 1.18}}}, "structure": {"cell": {"a": 14.073, "c": 5.848}, "sites": [["Ba", "8h", 0.1132, 0.3592, 0], ["Ba", "8h", 0.3323, 0.5868, 0], ["Sr", "2a", 0, 0, 0], ["In", "8h", 0.1098, 0.7634, 0], ["N", "2b", 0, 0, 0.5]], "relaxed_in": "r²SCAN", "starting_structure": "a calculated one, made by putting other elements into a structure from the Materials Project or the Crystallography Open Database and relaxing it with the learned potential PET-OMat"}, "ground_state": {"method": "r²SCAN", "program": "dft", "energy_above_hull_meV_per_atom": 24, "magnetic_order": "antiferromagnetic"}, "notes_on_the_results": {"notes": ["Among the atoms of In, Vzz lies along 2 different directions.", "At Ba1, Ba2, Sr and N, a coarser mesh of k-points may change the gradient by up to a quarter, or by 0.04 × 10²¹ V/m² where it is small.", "The remaining notes are on the crystal's structure and ground state.", "Only some starts reach its moments, and DFT often gives such a metal moments that the real one lacks, so this one's may not be real."]}, "run_times": {"this_property": ["r²SCAN single point with electric field gradients (14 atoms, 375 k-points, spin-polarised): 3.0 min on 16 vCPUs (Intel Xeon).", "r²SCAN single point with electric field gradients on a coarser k-mesh as a check (14 atoms, 160 k-points, spin-polarised): 6.4 min on 4 vCPUs (Intel Xeon).", "Together these used 74 vCPU-minutes."]}}